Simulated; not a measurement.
{"material": "amorphous Ta₅₈Bi₁₉Ti₁₆Ba₇ oxide", "nominal_atomic_percent": {"Ba": 2.24, "Bi": 6.08, "O": 68.0, "Ta": 18.56, "Ti": 5.12}, "how_its_cells_were_made": "The learned potential PET-MAD-S 1.6 cooled 6 melts of about 97 atoms (starting temperature 3900 to 4500 K) at 86 to 99 K/ps, with its pressure corrected to DFT's, to 45% of their starting temperature, and then to 300 K in a few ps. VASP, in r²SCAN+rVV10 without spin, then relaxed each glass's atoms and volume at 0 K. Springs kept the hot anions from pairing. So fast a quench leaves more disorder than a real glass has, and the composition may really crystallise or unmix.", "cell": "Number 2 of 6. One cell's values scatter about the glass's.", "atoms_in_the_cell": {"Ba": 2, "Bi": 6, "O": 66, "Ta": 18, "Ti": 5}, "structure": {"method": "A learned potential's quench, last relaxed in r²SCAN+rVV10 by our DFT code.", "cubic_cell_side_angstrom": 10.99, "positions_angstrom": {"Ba": [[3.35, 10.05, 4.17], [8.84, 5.78, 3.12]], "Bi": [[4.35, 6.7, 9.53], [10.91, 8.97, 9.6], [7.0, 9.91, 2.59], [4.41, 10.17, 0.19], [10.95, 1.11, 8.07], [8.39, 9.85, 6.04]], "O": [[4.01, 9.06, 9.34], [10.87, 0.67, 10.22], [1.31, 2.89, 1.0], [9.67, 2.8, 8.47], [9.69, 2.71, 2.9], [8.18, 5.09, 8.19], [10.58, 6.73, 4.81], [7.67, 5.57, 10.89], [7.74, 8.31, 1.27], [3.64, 3.99, 5.86], [7.82, 7.83, 6.49], [3.09, 7.61, 2.56], [6.26, 2.57, 6.13], [1.12, 5.67, 2.13], [3.11, 3.21, 2.82], [1.71, 2.38, 9.13], [2.89, 5.16, 8.1], [1.38, 7.43, 8.85], [5.36, 5.45, 7.08], [1.18, 9.09, 3.31], [2.08, 5.11, 10.56], [6.42, 6.0, 2.48], [9.14, 7.66, 9.81], [8.99, 10.96, 8.67], [2.65, 0.28, 10.97], [6.55, 0.33, 7.7], [1.12, 3.89, 4.73], [4.41, 2.61, 8.32], [4.21, 1.59, 4.55], [7.9, 0.7, 0.32], [5.45, 8.49, 3.38], [6.89, 9.48, 9.98], [1.23, 1.49, 4.04], [10.73, 6.34, 7.29], [5.54, 7.01, 0.35], [5.37, 0.78, 10.17], [6.37, 7.12, 8.82], [1.55, 8.3, 0.39], [0.41, 10.98, 1.87], [4.04, 10.73, 6.77], [4.47, 6.15, 4.69], [8.43, 9.07, 3.88], [10.48, 9.47, 5.04], [10.37, 8.93, 7.48], [10.46, 5.08, 9.82], [5.57, 3.78, 3.65], [4.08, 5.32, 1.61], [9.29, 2.95, 0.25], [1.92, 9.0, 6.17], [0.83, 4.17, 7.38], [3.85, 7.64, 7.19], [1.81, 6.42, 5.86], [9.03, 0.19, 2.58], [6.72, 1.55, 2.68], [4.28, 0.45, 2.15], [10.27, 8.13, 2.08], [1.62, 10.27, 8.52], [6.39, 10.73, 5.06], [7.2, 5.3, 5.45], [9.86, 1.26, 5.62], [5.29, 4.6, 10.07], [5.02, 2.97, 0.86], [9.72, 4.1, 5.28], [7.36, 3.71, 1.61], [7.16, 2.6, 9.52], [2.15, 1.94, 6.43]], "Ta": [[8.35, 1.98, 1.66], [4.89, 2.13, 2.67], [4.78, 6.82, 2.98], [6.06, 4.89, 0.89], [8.9, 3.92, 9.63], [0.32, 7.98, 6.14], [7.46, 7.61, 10.57], [0.95, 5.59, 8.78], [1.24, 7.67, 2.02], [7.36, 0.23, 9.49], [2.31, 4.48, 1.31], [10.27, 9.73, 3.11], [2.66, 3.13, 7.76], [3.07, 9.46, 7.72], [10.59, 2.49, 4.52], [5.65, 4.16, 5.46], [7.15, 6.26, 7.21], [1.09, 1.05, 0.53]], "Ti": [[5.6, 0.79, 6.24], [3.48, 6.06, 6.39], [0.11, 5.14, 5.81], [5.39, 2.68, 9.86], [2.57, 2.61, 4.61]]}}, "density": {"method": "The volume that VASP's r²SCAN+rVV10 gave after the learned potential's quench.", "known_error": "It was 4% from the measured density (root mean square) in 45 oxide glasses and dense films.", "g_per_cm3": 7.61}, "thermal_conductivity": {"method": "Calculated by the harmonic theory of Allen and Feldman, in r²SCAN+rVV10 without spin, by our plane-wave PAW DFT code. That relaxed the cell's atoms again at its volume, to 0.003 eV/Å, and found its force constants by perturbation theory, at 500 eV and Γ. They were interpolated to 4×4×4 wavevectors, with the long-ranged forces of the Born charges. A mode's diffusivity sums its couplings to the others by the heat flux, and we gave that sum's delta function a Gaussian's standard deviation of 1.1 meV, which is four spacings of the lower half of the modes. The modes have Bose–Einstein statistics, and the structure is frozen at every temperature. Anharmonicity, the long free paths of sound waves, any electrons' heat and a film's interfaces are left out.", "known_error": "It usually reads low, and it failed its check on films. For about 55 bulk oxide glasses at room temperature, it gave a median 0.8 of the measured value, and 0.65 to 1.1 for eight in ten. About a quarter of those were measured as diffusivities, which we multiplied by our own heat capacities. For 19 oxide and nitride films the median was 0.8 too, but that range was 0.5 to 1.6, and it predicted the changes between one laboratory's films no better than assuming none. In–Zn and In–Ga–Zn oxides read 0.45 to 0.75, and no oxide of Hf or Zr could be checked. Other temperatures are nearly unchecked, and the cold values can be much lower still, as Si₃N₄'s was at 100 K.", "cautions": ["Some of these results are doubtful; see the notes after them."], "at_300_k_w_per_m_k": 0.677, "along_x_y_and_z_at_300_k_w_per_m_k": [0.625, 0.717, 0.688], "by_temperature_w_per_m_k": {"100 K": 0.348, "150 K": 0.47, "200 K": 0.561, "250 K": 0.627, "300 K": 0.677, "400 K": 0.741, "500 K": 0.779, "600 K": 0.803}, "notes_on_the_results": {"cautions": ["In this cell, some interpolated modes away from Γ are imaginary, and are left out."]}}, "dielectric_response": {"method": "Perturbation theory in r²SCAN+rVV10 by our DFT code, on a shifted 2×2×2 mesh, with the ions' part from the harmonic modes at Γ. One soft mode can dominate that part in a cell.", "known_error": "These weren't themselves checked against measurements. In 356 oxide cells both constants were a median 2% above those of a method in VASP, whose static constant erred by about 25% against measured oxides. That one was 1.6 to 1.8 times too high for five of nine films with much La or Zr, and only 0.4 to 0.6 of the four highest measured constants, those of Nb₂O₅, SrTa₂O₆, LaLuO₃ and a bismuth borate.", "electronic_dielectric_constant": 4.73, "static_dielectric_constant": 26.2, "mean_born_charges_e": {"Ba": 3.0, "Bi": 4.82, "O": -2.55, "Ta": 6.02, "Ti": 5.0}}, "run_times": ["r²SCAN+rVV10 relaxation, perturbation theory with a field and Allen–Feldman sums in our DFT code (97 atoms): 647 s on 16 vCPUs (AMD EPYC)."]}